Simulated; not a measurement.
{"material": "amorphous SiO₂/largely crystalline HfO₂ with an oxide layer of 75% Al and 25% P", "family": "dipole layers between amorphous silica and largely crystalline hafnia", "design": {"dopant": "Al", "codopant": "P", "share": 25}, "added_cations_1e14_per_cm2": {"Al": 5.44, "P": 1.81}, "method": "Learned potentials made this structure. NEP89 quenched the two films, and PET-MAD relaxed them, and then, with every mass set to 25 u, melted the middle of the stack at 5000 K, held it at 3200 K for 4.5 ps, cooled it to 1400 K in 9 ps and then to 100 K, and relaxed it. r²SCAN at 500 eV (PAW, Γ point, dipole correction) then relaxed it for up to 12 steps, towards 0.12 eV/Å. Atoms tagged 0 stayed where the potentials put them, and those tagged 2 moved as one body. The undoped stacks' and crystalline oxides' values were calculated beforehand in the DFT code, with the same PAW files. A threshold shift is the vacuum step of a blank, which is the same stack with a layer of HfO₂, less this stack's. In trials with P alone, no chain of bonds joined the silica to the hafnia in 3 of 16 cells. The shift of such a cell is that of two separate faces with the oxide between them, and not of a bonded gate stack.", "check_against_measurements": "This method missed its check: for six elements, differences between mean shifts were 0.32 V off, where 0.25 was allowed and predicting no change gives 0.44. That supports a large change's direction, and not its size. The other quantities are unchecked. Measured with Al alone, in other stacks: +40 mV for each 10¹⁴/cm² (Suarez-Segovia et al., IEEE Electron Device Letters), and +0.12 V for 0.56 nm of its oxide (Zheng et al., IEEE Transactions on Electron Devices, 2022). No measured shift was compared for P.", "limits": "There is no silicon channel, gate metal or fixed charge, and the layer was put at the interface by hand. The potentials have no explicit long-range electrostatics. PET-MAD's energies favour large dipoles more than r²SCAN's do, so it probably exaggerates differences between layers. The slab's free faces can set its gap. The melt's height is fixed by an assumed volume for each oxide, which the added thickness mostly repeats.", "note": "This is one small glass. Its step scatters from glass to glass by 0.6 to 1.2 V, depending on the layer, so only the mean of many is a prediction. A state's shares are as the DFT code divides it among the atoms, and another division would give other shares.", "zero_of_the_shifts": "The blank only adds HfO₂ to HfO₂, which should shift nothing, yet its vacuum step lies 0.26 ± 0.05 V from that of the stack with no layer, for an unknown cause. So the zero of these shifts is unsure by about that much, and those from the blank were mostly more negative than the measured ones.", "threshold_shift_of_all_cells_V": {"mean": 0.041, "standard_error": 0.094, "cells": 127, "mean_from_the_stack_with_no_layer": 0.302}, "r2SCAN": {"vacuum_step_hafnia_less_silica_eV": -1.662, "slab_gap_eV": 3.316, "highest_filled_state_shares": {"Si": 0.0, "O": 0.94, "Hf": 0.02, "P": 0.0, "Al": 0.04}, "lowest_empty_state_shares": {"Si": 0.0, "O": 0.38, "Hf": 0.62, "P": 0.0, "Al": 0.0}, "threshold_shift_V": 0.502, "largest_force_left_eV_per_angstrom": 0.075, "dopants": {"Al": {"effective_coordination_number": 3.83, "oxygen_bond_angstrom": 1.766, "share_of_its_oxygens_on_Si": 0.11, "share_of_its_oxygens_on_Hf": 0.5}, "P": {"effective_coordination_number": 3.92, "oxygen_bond_angstrom": 1.535, "share_of_its_oxygens_on_Si": 0.0, "share_of_its_oxygens_on_Hf": 0.5}}, "Si_O_Si_bridges": 45, "oxygens_on_one_Si": 6, "O_O_bonds": 0}, "structure_from_the_learned_potentials": {"cell_angstrom": [10.5, 10.5, 29.0], "elements": "Si Si O O Si O Si O Si Si O O O O O O Si O O Si O O Si O O O O O Si O O O O Si O O Si Si O O Si O Si Si O O Si Si O O O O O O Si O O O O O O O Si O O Si O Si Si O O Si O O O O O O Hf O Hf O O O Hf O O O O O O O Hf O O Hf O O O Hf O Hf Hf Hf Hf O Hf O Hf Hf O Hf O O O O O Hf O O Hf Hf O O Hf Hf O O O O O O O O O Hf Hf O O O Hf O Hf Hf P O O Al O O O Al O O O Al P Al Al Al O O O O O O", "tags": "0101000011100001110111100100111111100110000111000101011000111001111011102221111221112111112212221111212212212112212121122121211112111222112111121111111111111111111111", "positions_angstrom": [[4.026, 0.804, 6.04], [8.122, 3.816, 11.755], [7.85, 9.579, 5.194], [7.745, 6.69, 9.768], [6.425, 9.243, 5.952], [7.815, 1.216, 8.408], [9.622, 6.257, 5.87], [5.628, 2.714, 8.688], [4.846, 7.935, 10.767], [2.778, 2.546, 10.42], [1.347, 5.511, 11.525], [0.784, 2.546, 5.35], [5.471, 4.987, 5.401], [0.204, 5.222, 5.169], [9.85, 6.064, 7.488], [5.409, 7.777, 9.234], [6.877, 2.029, 9.489], [1.925, 10.121, 9.648], [6.724, 6.075, 7.462], [6.376, 6.495, 8.949], [10.416, 4.393, 9.622], [3.639, 3.873, 10.124], [0.498, 4.178, 11.14], [9.876, 7.841, 5.523], [8.093, 5.905, 5.36], [4.569, 9.478, 11.242], [2.8, 4.302, 5.289], [1.184, 4.244, 7.362], [7.571, 6.833, 11.381], [6.217, 0.96, 10.516], [1.535, 6.325, 9.051], [2.249, 2.077, 8.977], [7.41, 2.911, 12.868], [4.75, 4.053, 8.968], [5.656, 5.206, 9.597], [3.598, 0.368, 7.574], [8.024, 10.09, 8.318], [1.94, 6.713, 10.6], [6.067, 7.397, 11.717], [4.524, 2.376, 5.884], [1.084, 0.961, 5.653], [5.212, 10.276, 5.568], [9.383, 9.387, 5.764], [8.784, 9.465, 11.299], [9.713, 3.813, 12.019], [5.016, 3.38, 14.687], [1.238, 4.073, 5.75], [2.177, 0.593, 8.363], [4.113, 4.438, 7.541], [5.309, 0.887, 13.036], [6.049, 7.687, 5.553], [3.525, 6.998, 10.758], [2.629, 0.649, 5.172], [8.123, 9.534, 9.824], [8.416, 9.884, 14.057], [6.734, 9.429, 7.554], [9.28, 9.691, 7.369], [1.032, 0.646, 7.24], [7.719, 3.159, 10.307], [1.499, 2.911, 11.321], [1.183, 8.063, 11.019], [10.432, 10.447, 5.071], [4.257, 4.004, 5.984], [8.021, 10.27, 12.49], [7.68, 5.358, 12.009], [1.27, 9.654, 11.082], [10.237, 10.165, 11.154], [0.467, 5.274, 8.382], [4.993, 0.554, 11.495], [8.73, 7.899, 11.774], [1.908, 10.192, 12.534], [6.55, 6.152, 5.867], [5.468, 9.78, 23.117], [7.933, 8.361, 21.774], [2.918, 9.904, 23.23], [7.692, 0.518, 15.024], [4.084, 6.768, 19.152], [0.223, 1.165, 21.189], [6.262, 5.069, 15.972], [10.441, 9.931, 23.273], [9.769, 1.357, 22.92], [6.807, 9.931, 19.483], [0.072, 8.28, 21.172], [7.374, 3.302, 15.715], [9.536, 4.694, 22.787], [9.33, 1.338, 17.166], [2.937, 7.726, 13.326], [6.798, 6.583, 19.707], [7.854, 6.209, 15.827], [0.188, 4.855, 21.068], [3.029, 6.561, 23.158], [7.957, 4.509, 21.603], [8.007, 10.315, 17.72], [0.533, 3.02, 23.067], [8.402, 6.386, 23.248], [6.689, 9.965, 21.547], [4.231, 9.567, 18.908], [6.45, 9.208, 17.124], [5.368, 4.972, 21.113], [5.097, 1.2, 18.883], [5.497, 1.305, 21.311], [5.809, 8.104, 18.821], [4.172, 8.243, 22.668], [1.862, 3.016, 21.541], [6.086, 8.082, 15.443], [2.685, 8.27, 21.254], [1.574, 9.967, 21.624], [9.086, 8.548, 17.322], [4.224, 1.057, 22.921], [10.285, 8.272, 19.002], [1.29, 6.774, 19.615], [9.594, 8.036, 22.825], [0.342, 6.446, 23.129], [5.356, 8.362, 21.018], [2.763, 4.808, 21.313], [9.401, 3.009, 19.277], [5.75, 1.747, 23.929], [5.183, 4.988, 19.072], [4.217, 1.051, 17.192], [8.62, 2.966, 23.629], [6.898, 6.335, 21.731], [0.312, 4.69, 18.87], [8.008, 0.876, 22.199], [9.599, 6.327, 18.349], [4.292, 4.944, 22.822], [8.181, 3.109, 17.586], [9.431, 10.181, 19.207], [1.287, 1.336, 17.289], [10.122, 3.781, 16.989], [3.448, 3.021, 22.992], [1.412, 9.784, 19.533], [6.786, 4.484, 17.978], [2.998, 4.834, 14.467], [5.521, 6.773, 23.105], [2.702, 1.152, 21.4], [1.656, 6.471, 21.56], [6.516, 1.973, 14.246], [1.65, 5.482, 17.458], [5.98, 4.3, 23.609], [4.652, 3.086, 19.241], [0.166, 1.382, 19.022], [1.374, 8.069, 17.546], [2.8, 8.263, 19.09], [6.81, 2.814, 22.689], [1.524, 6.75, 16.615], [0.244, 6.741, 15.788], [5.697, 6.801, 17.199], [3.534, 6.516, 14.355], [5.285, 6.328, 14.636], [4.722, 9.193, 14.7], [2.739, 2.699, 15.619], [9.181, 6.884, 16.645], [3.689, 1.426, 11.1], [2.318, 10.441, 14.993], [10.007, 9.785, 14.163], [0.145, 2.258, 16.183], [3.697, 3.839, 15.392], [2.753, 1.064, 16.314], [0.86, 0.343, 13.974], [3.201, 9.343, 13.843], [6.908, 1.582, 18.088], [1.445, 3.006, 19.508], [0.331, 1.872, 14.555], [2.82, 7.063, 15.919], [4.276, 4.483, 16.683], [7.733, 8.497, 14.475]]}, "structure_after_r2SCAN": {"cell_angstrom": [10.5, 10.5, 29.0], "elements": "Si Si O O Si O Si O Si Si O O O O O O Si O O Si O O Si O O O O O Si O O O O Si O O Si Si O O Si O Si Si O O Si Si O O O O O O Si O O O O O O O Si O O Si O Si Si O O Si O O O O O O Hf O Hf O O O Hf O O O O O O O Hf O O Hf O O O Hf O Hf Hf Hf Hf O Hf O Hf Hf O Hf O O O O O Hf O O Hf Hf O O Hf Hf O O O O O O O O O Hf Hf O O O Hf O Hf Hf P O O Al O O O Al O O O Al P Al Al Al O O O O O O", "tags": "0101000011100001110111100100111111100110000111000101011000111001111011102221111221112111112212221111212212212112212121122121211112111222112111121111111111111111111111", "positions_angstrom": [[4.026, 0.804, 6.04], [8.101, 3.759, 11.768], [7.85, 9.579, 5.194], [7.75, 6.613, 9.779], [6.425, 9.243, 5.952], [7.815, 1.216, 8.408], [9.622, 6.257, 5.87], [5.628, 2.714, 8.688], [4.844, 7.892, 10.714], [2.759, 2.522, 10.427], [1.355, 5.462, 11.513], [0.784, 2.546, 5.35], [5.471, 4.987, 5.401], [0.204, 5.222, 5.169], [9.85, 6.064, 7.488], [5.433, 7.752, 9.2], [6.858, 2.008, 9.486], [1.888, 10.107, 9.629], [6.724, 6.075, 7.462], [6.384, 6.457, 8.949], [10.394, 4.393, 9.616], [3.642, 3.835, 10.143], [0.477, 4.15, 11.125], [9.876, 7.841, 5.523], [8.093, 5.905, 5.36], [4.519, 9.422, 11.159], [2.8, 4.302, 5.289], [1.184, 4.244, 7.362], [7.551, 6.764, 11.386], [6.167, 0.931, 10.487], [1.573, 6.274, 9.034], [2.245, 2.073, 8.974], [7.413, 2.801, 12.857], [4.735, 4.038, 8.969], [5.634, 5.192, 9.602], [3.598, 0.368, 7.574], [8.024, 10.09, 8.318], [1.94, 6.666, 10.585], [6.049, 7.357, 11.688], [4.524, 2.376, 5.884], [1.084, 0.961, 5.653], [5.212, 10.276, 5.568], [9.383, 9.387, 5.764], [8.738, 9.399, 11.282], [9.695, 3.804, 12.019], [4.911, 3.1, 14.594], [1.238, 4.073, 5.75], [2.177, 0.593, 8.363], [4.113, 4.438, 7.541], [5.265, 0.728, 12.989], [6.049, 7.687, 5.553], [3.521, 6.967, 10.712], [2.629, 0.649, 5.172], [8.093, 9.497, 9.81], [8.256, 9.603, 14.009], [6.734, 9.429, 7.554], [9.28, 9.691, 7.369], [1.032, 0.646, 7.24], [7.707, 3.121, 10.315], [1.465, 2.876, 11.308], [1.11, 7.999, 10.903], [10.432, 10.447, 5.071], [4.257, 4.004, 5.984], [7.939, 10.171, 12.48], [7.622, 5.292, 12.032], [1.209, 9.579, 11.018], [10.187, 10.116, 11.163], [0.467, 5.274, 8.382], [4.936, 0.482, 11.442], [8.712, 7.837, 11.76], [1.826, 9.996, 12.509], [6.55, 6.152, 5.867], [5.113, 9.354, 22.969], [7.579, 7.934, 21.626], [2.564, 9.477, 23.082], [7.541, 0.206, 15.027], [3.766, 6.36, 18.98], [-0.122, 0.754, 21.047], [6.006, 4.735, 15.856], [10.087, 9.505, 23.125], [9.415, 0.931, 22.772], [6.46, 9.55, 19.333], [-0.28, 7.832, 21.02], [7.23, 3.017, 15.653], [9.182, 4.268, 22.64], [9.073, 0.981, 17.084], [2.672, 7.406, 13.225], [6.479, 6.206, 19.572], [7.548, 5.92, 15.628], [-0.157, 4.449, 20.93], [2.675, 6.135, 23.01], [7.603, 4.083, 21.456], [7.712, 9.943, 17.543], [0.179, 2.594, 22.919], [8.048, 5.96, 23.1], [6.335, 9.539, 21.399], [3.904, 9.14, 18.749], [6.17, 8.82, 16.964], [5.014, 4.556, 20.958], [4.825, 0.764, 18.778], [5.143, 0.878, 21.164], [5.496, 7.701, 18.653], [3.818, 7.817, 22.521], [1.508, 2.59, 21.393], [5.859, 7.737, 15.258], [2.331, 7.844, 21.106], [1.22, 9.54, 21.476], [8.803, 8.17, 17.148], [3.87, 0.631, 22.773], [9.959, 7.881, 18.839], [0.962, 6.339, 19.457], [9.24, 7.61, 22.677], [-0.012, 6.02, 22.981], [4.987, 7.956, 20.871], [2.409, 4.382, 21.166], [9.096, 2.613, 19.201], [5.396, 1.321, 23.781], [4.832, 4.566, 18.908], [3.96, 0.644, 17.096], [8.266, 2.54, 23.481], [6.544, 5.909, 21.583], [0.034, 4.32, 18.728], [7.654, 0.45, 22.051], [9.287, 5.938, 18.17], [3.938, 4.518, 22.675], [7.88, 2.739, 17.554], [9.105, 9.778, 19.055], [1.04, 1.012, 17.163], [9.846, 3.407, 16.92], [3.094, 2.595, 22.844], [1.072, 9.363, 19.388], [6.477, 4.12, 17.867], [2.807, 4.439, 14.291], [5.167, 6.347, 22.957], [2.348, 0.726, 21.252], [1.302, 6.044, 21.412], [6.502, 1.751, 14.15], [1.368, 5.09, 17.297], [5.626, 3.873, 23.461], [4.364, 2.658, 19.103], [-0.137, 0.987, 18.881], [1.069, 7.667, 17.392], [2.48, 7.846, 18.947], [6.456, 2.388, 22.542], [1.232, 6.356, 16.456], [-0.042, 6.339, 15.622], [5.412, 6.421, 17.044], [3.263, 6.15, 14.203], [5.013, 5.993, 14.499], [4.536, 8.885, 14.5], [2.631, 2.265, 15.386], [8.899, 6.515, 16.466], [3.628, 1.369, 11.11], [2.071, 10.027, 14.968], [9.841, 9.441, 14.134], [-0.149, 1.903, 16.091], [3.518, 3.465, 15.227], [2.512, 0.709, 16.21], [0.675, 0.021, 13.924], [2.964, 9.005, 13.769], [6.629, 1.197, 17.966], [1.133, 2.615, 19.367], [0.1, 1.542, 14.466], [2.527, 6.668, 15.762], [3.991, 4.117, 16.557], [7.501, 8.227, 14.308]]}, "run_times": ["melt and quench of 2 cells with the learned potential PET-MAD, 64 runs (166 atoms): 2,057 to 5,194 s each on 4 vCPUs (AMD EPYC, Intel Xeon).", "r²SCAN relaxation, 127 runs (166 atoms): 99 to 726 s each on 16 vCPUs (AMD EPYC, Intel Xeon).", "HSE06 single point, 4 runs (166 atoms): 439 to 823 s each on 16 vCPUs (AMD EPYC, Intel Xeon)."]}